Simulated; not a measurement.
{"formula": "KBiS2", "space_group": "R-3m", "property": "point defect", "of": {"defect": "interstitial S"}, "method": {"name": "DD-RSH-CAM supercell at one k-point, with the atoms held where r²SCAN+rVV10 left them after a search in PBEsol, and corrected for its size", "program": "VASP 6.6.1, with our DFT code for the band gap and the permittivities, and pydefect 0.10.1 for the correction"}, "notes": ["Charges from +4 to −2 were calculated, in a supercell of 48 atoms whose images lie 11.3 Å apart. There, at one mean-value k-point, away from Γ, VASP relaxed 24 defect structures with PBEsol, and then, with r²SCAN+rVV10, the best at each charge that the defect held. A relaxation stops, often at its first step in the second functional, once it is predicted to gain under 4 meV more in the first or 8 meV in the second, and that gain is counted. One that runs out of steps may have up to 50 meV left. The size correction (after Kumagai and Oba) uses a static permittivity of 8 to 60 by axis.", "VASP then ran DD-RSH-CAM on six of the defect's structures and on the perfect cell, with the atoms held. Those are the states that were stable in r²SCAN or might become so, and the hybrid hasn't tested any other charge. The valence-band top is the perfect cell's highest level, moved by r²SCAN's step from its k-point to the true top, and the gap of 2.4 eV is DD-RSH-CAM's by our DFT code. These values leave out spin–orbit coupling, which narrows the ground state's gap by 0.55 eV. DD-RSH-CAM's share of exact exchange falls from 100% at short range to 14% at long range, which is the inverse of the crystal's electronic permittivity, and is half way between at 0.4 Å.", "Only its likeliest places were calculated, so a lower one may have been missed. Only the nearest neighbours are listed, so longer bonds may be left out.", "The remaining notes are on the crystal's structure and ground state.", "Without spin–orbit coupling, the gap in r²SCAN+rVV10 of a compound of Pb, Bi or Po can be far wider than the real one, as it is in PbTe and Bi₂Te₃.", "With spin–orbit coupling a gap in r²SCAN+rVV10 is usually too narrow, so it needn't be nearer the real one than the gap without."], "caution": "Some of these results are doubtful; see the notes after them.", "structure": {"cell": {"a": 4.105, "c": 22.032}, "sites": [["K", "3a", 0, 0, 0], ["Bi", "3b", 0, 0, 0.5], ["S", "6c", 0, 0, 0.2382]], "relaxed_in": "r²SCAN+rVV10", "starting_structure": "a measured one from the Crystallography Open Database"}, "values": {"host_band_gap_eV": 2.36, "stable_charges": [4, 2, 0], "further_charges_may_be_stable": true, "transition_levels": [{"charges": "+4/+2", "above_valence_band_eV": 0.62, "below_conduction_band_eV": 1.74}, {"charges": "+2/0", "above_valence_band_eV": 1.04, "below_conduction_band_eV": 1.31}]}, "ground_state": {"method": "r²SCAN+rVV10", "program": "our DFT code", "energy_above_hull_meV_per_atom": 0, "magnetic_order": "none"}, "notes_on_the_results": {"notes": ["As the Fermi level rises through the gap, the defect's charge goes from +4 to +2, then 0. (+4/+2) lies 0.62 eV above the valence-band top and 1.74 eV below the conduction-band bottom. It takes more than one electron at once (negative U), and there the charge +3 lies 0.12 eV higher. (+2/0) lies 1.04 eV above the valence-band top and 1.31 eV below the conduction-band bottom. It takes more than one electron at once (negative U), and there the charge +1 lies 0.19 eV higher. No negative state was found to be stable in the gap (though the crossing (0/−2) lies only 0.11 eV inside the conduction band).", "Counting from the valence-band top, the study from r²SCAN+rVV10's energies, in HSE06's gap of 2.1 eV, has (+4/+3) at 0.24 eV; (+3/+2) at 0.30 eV; (+2/0) at 0.77 eV. That puts (+4/+3) 1.90 eV, (+3/+2) 1.84 eV and (+2/0) 1.37 eV below HSE06's conduction-band bottom.", "At a charge of 0, it has 1 S at 2.04 Å, and one S atom has moved 0.8 Å away from it. At a charge of +2, it has 2 S at 2.08 Å. At a charge of +4, it has 3 S at 2.05 to 2.07 Å, and one Bi atom has moved 0.7 Å away from it.", "At a charge of +3, DD-RSH-CAM leaves a force of 0.9 eV/Å, net of any in the perfect cell, on an atom of a localised state that misses being stable by 0.12 eV, so that state might gain up to some tenths of an eV by relaxing.", "The search stops at a charge of +4, though the defect has more electrons to lose. So a level may be missing where the Fermi level is low. Not every starting structure settled in the search for a distortion that traps a hole at a charge of −2, so a lower state at a charge of −1 may have been missed.", "The remaining notes are on the crystal's structure and ground state.", "Learned potentials relaxed some other structures of this formula and put them higher, and DFT didn't calculate them, so one may still be lower."], "on_the_method": {"known_error": "This sort of defect wasn't checked systematically, but donors' levels deeper than 0.1 eV were 0.4 eV from measured ones on average, and anion vacancies' 0.2 eV."}}, "run_times": {"this_property": ["Our DFT code, r²SCAN DFPT permittivity and Born charges with their ground state (4 atoms, 196 k-points, further k-points of its own for the field's response): 22 s on 4 vCPUs (AMD EPYC).", "Our DFT code, RPA@r²SCAN dielectric matrix at one q-point with its ground state (4 atoms, 4 k-points, 962 empty bands, 150 eV screening cutoff): 5 s on 16 vCPUs (AMD EPYC).", "Our DFT code, DD-RSH-CAM single point (4 atoms, 100 k-points): 14 s on 16 vCPUs (AMD EPYC).", "Our DFT code, DD-RSH-CAM's screened stand-in single point with band energies (4 atoms, 100 k-points, bands at 5 k-points): 40 s on 16 vCPUs (AMD EPYC).", "Our DFT code, r²SCAN single point, 2 runs (4 atoms): 4 s (100 k-points) and 6 s (392 k-points) on 4 vCPUs (AMD EPYC).", "Our DFT code, r²SCAN single point with band energies, 4 runs (4 atoms, 100 k-points): from 4 s (bands at 15 k-points) to 7 s (bands at 69 k-points) on 4 vCPUs (AMD EPYC), summing to 22 s.", "Our DFT code, HSE06 single point with band energies (4 atoms, 100 k-points, bands at 5 k-points): 34 s on 16 vCPUs (AMD EPYC).", "Our DFT code, r²SCAN single point with band energies (4 atoms, 196 k-points, bands at 4 k-points): 7 s on 4 vCPUs (AMD EPYC).", "Our DFT code, r²SCAN DFPT Γ-point phonons, permittivity and Born charges with their ground state (4 atoms, 196 k-points, further k-points of its own for the field's response): 22 s on 4 vCPUs (AMD EPYC).", "Our DFT code, r²SCAN DFPT Γ-point phonons with their ground state (4 atoms, 578 k-points): 13 s on 16 vCPUs (AMD EPYC).", "pydefect, finite-size charge corrections, 30 runs: 2 to 3 s each on 4 vCPUs, summing to 66 s.", "Its runs, timed or not, include those on the perfect crystal, and the semilocal search for the defect's structures."]}}